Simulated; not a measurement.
{"defect": "a vacancy of O", "place": "2.4 Å into the amorphous SiO₂ from interface 3, the second interface of SiO₂ with HfO₂", "stack": "HfO₂/SiO₂ on Si(001) (model 2)", "series": ["the O vacancy in a stack of HfO₂/SiO₂ on Si(001) (model 2), by its depth at interface 3, the second interface of SiO₂ with HfO₂"], "model": "The clean cell has 289 atoms and is 10.9 × 10.9 Å in the plane. It repeats 16 Å of Si, 6 Å of amorphous SiO₂, 11 Å of amorphous HfO₂ and 6 Å of amorphous SiO₂, with no vacuum. The cell is a periodic stack of 16 Å of Si(001), at its own r²SCAN lattice in the plane, and 11 Å of amorphous HfO₂, of about 9.3 g/cm³, with 6 Å of amorphous SiO₂ between them on each side. The channel's two faces have 24 Si–O and 4 Si–H bonds, and 2 Si–Si between their own atoms. The film has just enough oxygen to close every shell. The learned potentials NEP89 and PET-MAD melted the film and cooled it over about 160 ps, with restraints that kept the faces' chosen bonds, the layers and a small dipole, and kept it from crystallising. It was chosen from several such quenches for a clean gap and a weak field in the channel, in r²SCAN. r²SCAN made and undid 48 defects in it, to let it settle, and relaxed its atoms and its period. A real interface has many local structures, and this is only one model. The disorder of so small a cell leaves a built-in field of about 0.6 V/nm in the film, in HSE06, which shifts its levels with depth.", "method": "Plane-wave PAW DFT in our DFT code, with waves that fade out about a cutoff of 510 eV and end at 561, the one k-point (¼, ¼, ¼) and 0.01 eV of Gaussian smearing. The meta-GGA r²SCAN and the screened hybrid HSE06 each relaxed all the atoms, at a fixed lattice. The learned potential PET-MAD, which knows no charge, relaxed 48 starts near this site and proposed 14 forms. Rough neutral single points, and then the relaxed states' orbitals, suggested which charges could be stable with the Fermi level between about -1.6 and 2.7 eV on HSE06's scale below. No charge past ±4 was tried, nor past ±2 in a cell that differs from the clean one only by an O atom or an added H. r²SCAN relaxed the likeliest forms, and some that were built by rule, with the charge +2, +1 or 0. In each charge that it held, it also relaxed any new form among the lowest two that another learned potential found from those forms and 32 or more distortions. That search had two rounds, whose starts and forms are counted together, repeats included. The second had more and other distortions, and handed up to twice as many forms to r²SCAN. In both functionals the bare vacancy's +1 also had starts with only one of its two neighbours puckered. HSE06 relaxed the lowest of them and further starts, with the charge +2, +1 or 0. Each charge's lowest state was then solved again, in every functional, with a free spin and a search for lower electronic states. A charge counts only if it stays at the defect. Its periodic images are removed by this study's own solution of Komsa and Pasquarello's model, with a Gaussian charge and a fitted dipole between layers of calculated permittivity, lined up at the far atoms. As a check, HSE06 relaxed each state again in a cell of twice the area, without that search. A layer's band edges are calculated apart, in the same functional on a k-mesh, and lined up by the potential at its inner atoms. They are the bulk material's, and lack a thin layer's confinement, though a monolayer's are those of the lone sheet. A crystal's have r²SCAN's shift from spin–orbit coupling, which nothing else has, and a glass's lie in the tails of its bands. No energy has vibrations or temperature.", "known_errors": "Against 10 measured levels of dangling bonds at Si and SiC under SiO₂, HSE06 was 0.58 eV off on average (28% of the gap). That failed our check, as it did no better between like cases than predicting no change. On Si its +1/0 levels were on average 0.31 eV too low (28%), and its 0/−1 levels 0.13 eV too high (12%). On SiC those of a C adatom over a second-layer C, which may not be the measured centre, were 2.01 eV too high (62%). Against 46 measured levels of main-group defects in bulk crystals, placed in the middle of such stacks' channels, HSE06 gave a value for 43, and was 0.13 eV off on average (7% of the gap). That missed our marks, but beat predicting no change between like cases. Against 24 measured levels of transition metals placed likewise, HSE06 was 0.18 eV off on average (13% of the gap). That passed our check. Against 9 measured levels in insulators, which are less surely assigned, HSE06 gave a value for 7, and was 0.54 eV off on average (8% of the insulator's calculated gap), mostly too low. That missed our marks, but beat predicting no change between like cases. Against 36 measured valence offsets at insulators, HSE06 was 0.73 eV off on average (36% of their size), mostly too low. That missed our marks, but beat predicting no change between like cases. HSE06's isotropic hyperfine couplings were a median of 22% from 9 measured ones. That missed our marks, but beat predicting no change between like cases. This stack's HSE06 barrier for holes from Si into amorphous SiO₂, as a mean over its interfaces, is 0.63 eV (14%) under the median of 4 laboratories' measurements. This stack's HSE06 barrier for holes from amorphous HfO₂ into amorphous SiO₂, as a mean over its interfaces, is 0.32 eV (32%) under the median of 2 laboratories' measurements. This stack's HSE06 barrier for electrons from the valence edge of Si into amorphous SiO₂, as a mean over its interfaces, is 0.60 eV (14%) under the median of 2 laboratories' measurements. A 4×4 k-mesh moved r²SCAN's formation energies of seven defects by up to 0.03 eV (about 1%) in a stack on Si that is 12 Å wide, and a Si vacancy's by 0.18 eV (about 5%) in one of 11 Å. The search for forms had one round unless the method says two, and it can miss a lower one, above all in a glass. After one round, a harder search put some charge over 0.1 eV lower in r²SCAN in 18 of 70 random defects, by 0.55 eV on average (19% of those formation energies) and up to 1.3. After two, a third round did so in 8 of 50 others, by 0.47 eV on average (23% of those formation energies) and up to 1.0. A state with fewer than two unpaired electrons had our DFT code's light search for lower electronic states, and its standard one lowered none of 180 such states. In 139 defects, VASP's r²SCAN levels on the same structures differed by 0.02 eV on average (0.8% of the first layer's HSE06 gap).", "notes": ["In charge +1 the atoms ended in different forms in HSE06 and r²SCAN, so part of their difference is one of structure.", "The defect may have further levels in its own layer's wider gap, since a charge whose orbital lies in the bands of Si can't be kept on it here.", "At a level outside the gap of Si, one of the two charges would in time give its carrier to those bands. It stays at the defect here, since this thin cell's gap is wider or its own atoms hold it."], "conventions": "Edges, levels and orbitals count from each functional's own valence edge of Si, where that layer comes nearest to the defect. A formation energy has the Fermi level there, and exchanges atoms with O₂ molecules. Atoms keep their numbers in the clean stack. The near atoms' places count from the defect's centre, with z across the layers. Each is at its periodic image nearest that, so a bond may cross the cell's edge. An IAO charge is an atom's charge in our DFT code's intrinsic atomic orbitals. A distortion includes any shift of whole layers against each other, which so small a cell can exaggerate.", "the_site_in_the_clean_stack_in_HSE06": {"atoms": [{"atom": "O217", "bonds_angstrom": ["Si 1.621", "Si 1.627"], "bond_angles_degrees": [142.8], "iao_charge": -0.92}], "distances_between_its_neighbours_angstrom": [3.08]}, "band_edges_eV": {"HSE06": {"Si": {"valence": 0.0, "conduction": 1.13}, "amorphous HfO₂": {"valence": -2.75, "conduction": 2.81}, "amorphous SiO₂": {"valence": -3.64, "conduction": 3.84}}, "HISS": {"Si": {"valence": 0.0, "conduction": 1.41}, "amorphous HfO₂": {"valence": -3.12, "conduction": 3.23}, "amorphous SiO₂": {"valence": -4.14, "conduction": 4.4}}, "TASK": {"Si": {"valence": 0.0, "conduction": 1.0}, "amorphous HfO₂": {"valence": -2.51, "conduction": 2.81}, "amorphous SiO₂": {"valence": -3.4, "conduction": 5.1}}, "r²SCAN": {"Si": {"valence": 0.0, "conduction": 0.76}, "amorphous HfO₂": {"valence": -2.27, "conduction": 2.17}, "amorphous SiO₂": {"valence": -3.06, "conduction": 3.31}}, "G₀W₀ from HSE06, in the bulk crystal, on HSE06's scale, with no like correction to the defect's levels": {"known_error": "G₀W₀'s edges aren't shown to be better than the hybrids'. It has no vertex terms or vibrations, its gap of Si is 1.41 eV, or 26% over the 1.12 measured at room temperature, and a start from r²SCAN made seven crystals' gaps 6 to 15% narrower.", "Si": {"valence": -0.55, "conduction": 0.86}}}, "lowest held charges as the Fermi level rises through the gap of Si": {"HSE06": ["0"], "HISS": ["0"], "TASK": ["0"], "r²SCAN": ["0"]}, "charge_transition_levels": [{"charges": "+2/+1", "eV": {"HSE06": 0.28, "HISS": 0.42, "TASK": -0.33, "r²SCAN": -0.1}, "against Si": {"in the gap": ["HSE06", "HISS"], "under the valence edge": ["TASK", "r²SCAN"]}, "in_HSE06": {"both_charges_can_be_the_lowest": false, "mass_weighted_distortion_angstrom_root_u": 14.0, "note": "The two charges differ in their bonds, so the distortion and any relaxation energy include that rebonding, which may have a barrier.", "from the edges of Si, eV": {"over_valence": 0.28, "under_conduction": 0.85}, "from the edges of amorphous HfO₂, eV": {"over_valence": 3.02, "under_conduction": 2.53}, "from the edges of amorphous SiO₂, eV": {"over_valence": 3.91, "under_conduction": 3.56}, "eV in a cell of twice the area": 0.29}}, {"charges": "+2/0", "eV": {"HSE06": -0.53, "HISS": -0.35, "TASK": -1.03, "r²SCAN": -0.89}, "against Si": {"under the valence edge": ["HSE06", "HISS", "TASK", "r²SCAN"]}, "in_HSE06": {"both_charges_can_be_the_lowest": true, "mass_weighted_distortion_angstrom_root_u": 19.0, "note": "The two charges differ in their bonds, so the distortion and any relaxation energy include that rebonding, which may have a barrier.", "from the edges of Si, eV": {"over_valence": -0.53, "under_conduction": 1.65}, "from the edges of amorphous HfO₂, eV": {"over_valence": 2.22, "under_conduction": 3.34}, "from the edges of amorphous SiO₂, eV": {"over_valence": 3.11, "under_conduction": 4.36}, "eV in a cell of twice the area": -0.53}}, {"charges": "+1/0", "eV": {"HSE06": -1.33, "HISS": -1.12, "TASK": -1.73, "r²SCAN": -1.68}, "against Si": {"under the valence edge": ["HSE06", "HISS", "TASK", "r²SCAN"]}, "in_HSE06": {"both_charges_can_be_the_lowest": false, "that without the shift of the whole Si against the rest": 6.5, "note": "The two charges differ in their bonds, so the distortion and any relaxation energy include that rebonding, which may have a barrier.", "from the edges of Si, eV": {"over_valence": -1.33, "under_conduction": 2.46}, "from the edges of amorphous HfO₂, eV": {"over_valence": 1.41, "under_conduction": 4.14}, "from the edges of amorphous SiO₂, eV": {"over_valence": 2.3, "under_conduction": 5.17}, "at the fixed atoms of charge +1": {"vertical_level_eV": 0.89, "relaxation_energy_eV": 2.22}, "eV in a cell of twice the area": -1.35}}], "U = E(q+1) + E(q−1) − 2E(q), in eV, by q": {"+1": {"HSE06": -1.61, "HISS": -1.54, "TASK": -1.4, "r²SCAN": -1.58}}, "charge_states": [{"charge": "+2", "formation_energy_eV": {"HSE06": 6.81, "HISS": 6.91, "r²SCAN": 7.67}, "in_HSE06": {"net_spin_moment_mu_B": 0, "atoms": [{"atom": "Si145", "bonds_angstrom": {"O244": 1.562, "O266": 1.596, "O120": 1.616, "O159": 1.856}, "bond_angles_degrees": [85.6, 99.3, 111.7, 116.8, 119.1, 121.2], "iao_charge": 1.81, "iao_charge_in_the_clean_stack": 1.82}, {"atom": "Si222", "bonds_angstrom": {"O157": 1.575, "O261": 1.582, "O232": 1.635, "O189": 1.891}, "bond_angles_degrees": [83.0, 107.7, 109.8, 112.2, 114.7, 122.3], "iao_charge": 1.82, "iao_charge_in_the_clean_stack": 1.81}, {"atom": "Hf150", "bonds_angstrom": {"O274": 1.96, "O234": 1.996, "O224": 2.03, "O154": 2.144, "O265": 2.178}, "iao_charge": 1.62, "iao_charge_in_the_clean_stack": 1.61}, {"atom": "O207", "bonds_angstrom": {"Hf213": 2.009, "Hf158": 2.2, "Hf267": 2.416}, "bond_angles_degrees": [86.3, 101.8, 145.5], "iao_charge": -0.81, "iao_charge_in_the_clean_stack": -0.84}], "distances_across_the_defect_angstrom": {"Si145–Si222": 5.21}, "new_bonds_angstrom": {"Si145–O159": 1.86, "O189–Si222": 1.89}, "broken_bonds_angstrom": {"Hf150–O207": 2.99}, "largest_move_of_a_host_atom_angstrom": {"within 5 Å": 1.26, "beyond": 0.46}, "included_correction_for_periodic_images_eV": -0.03, "near_atoms_angstrom": {"O266": [0.04, -2.3, 0.35], "Si145": [1.58, -1.98, 0.09], "O244": [1.82, -1.4, -1.34], "Si222": [-2.48, 1.15, -0.81], "O157": [-2.34, 1.53, 0.71], "O261": [-1.49, 1.72, -1.92], "O232": [-2.78, -0.43, -1.1], "O120": [2.47, -1.35, 1.28], "O118": [-0.98, 0.72, 2.92], "O151": [1.87, 2.59, 0.46], "Si214": [-1.63, 1.98, 2.12], "O215": [-0.44, 2.99, 1.69], "Si182": [-0.75, -3.52, -0.41], "Si155": [1.15, 3.24, 1.78], "O187": [-0.93, -3.28, -1.98], "Si286": [2.83, 3.2, -0.67], "O159": [2.32, -3.61, 0.6], "Si122": [3.05, -2.72, 1.97], "O189": [-4.24, 1.37, -1.44], "Hf213": [2.72, 1.45, -3.85], "O207": [3.47, 1.25, -5.71], "O234": [1.76, -0.81, -6.71], "Hf158": [3.7, -0.93, -5.87], "O224": [1.09, 2.03, -7.35], "Hf150": [2.05, 0.47, -8.22], "O274": [3.96, 0.14, -7.94], "Hf267": [5.44, 1.41, -7.09], "O154": [1.62, -1.08, -9.64], "O265": [0.91, 1.33, -9.86]}}, "change of HSE06's formation energy in a cell of twice the area, eV": 0.01, "higher_forms_without_the_electronic_search": {"HSE06": [{"eV_higher": 0.16, "net_spin_moment_mu_B": 0, "new_bonds_angstrom": {"Si145–O159": 1.86}, "broken_bonds_angstrom": {"Hf132–O177": 3.22}}], "r²SCAN": [{"eV_higher": 0.06, "net_spin_moment_mu_B": 0, "new_bonds_angstrom": {"Si145–O159": 1.88}, "broken_bonds_angstrom": {"Hf132–O177": 3.24}}]}}, {"charge": "+1", "formation_energy_eV": {"HSE06": 7.08, "HISS": 7.33, "r²SCAN": 7.57}, "in_HSE06": {"net_spin_moment_mu_B": 1, "atoms": [{"atom": "Si145", "bonds_angstrom": {"O244": 1.571, "O266": 1.595, "O120": 1.615}, "bond_angles_degrees": [108.6, 114.3, 119.6], "iao_charge": 1.56, "iao_charge_in_the_clean_stack": 1.82}, {"atom": "Si222", "bonds_angstrom": {"O261": 1.582, "O157": 1.594, "O232": 1.614}, "bond_angles_degrees": [109.8, 110.5, 123.7], "iao_charge": 1.61, "iao_charge_in_the_clean_stack": 1.81}], "distances_across_the_defect_angstrom": {"Si145–Si222": 3.23}, "largest_move_of_a_host_atom_angstrom": {"within 5 Å": 0.28, "beyond": 0.24}, "hirshfeld_spins": {"Si145": 0.34, "Si222": 0.3, "O266": 0.07, "O244": 0.06}, "hyperfine_couplings_MHz": [{"atom": "Si145", "isotope": "Si-29", "isotropic": -297.1, "principal_values": [-344.9, -273.7, -272.8]}, {"atom": "Si222", "isotope": "Si-29", "isotropic": -252.8, "principal_values": [-295.1, -231.9, -231.4]}, {"atom": "O266", "isotope": "O-17", "isotropic": -65.1, "principal_values": [-86.6, -54.5, -54.1]}, {"atom": "O244", "isotope": "O-17", "isotropic": -52.2, "principal_values": [-73.3, -42.3, -41.0]}], "localised_orbitals": [{"eV": -2.18, "spin": "up", "filling": 1.0, "share_on_the_near_atoms": 0.53, "largest_shares": {"Si145": 0.17, "Si222": 0.14, "O266": 0.05, "O244": 0.05}}, {"eV": 0.36, "spin": "down", "filling": 0.0, "share_on_the_near_atoms": 0.94, "largest_shares": {"Si145": 0.3, "Si222": 0.28, "O266": 0.07, "O244": 0.07}}, {"eV": 1.85, "spin": "up", "filling": 0.0, "share_on_the_near_atoms": 0.85, "largest_shares": {"Si145": 0.31, "Si222": 0.27, "O120": 0.06}}], "included_correction_for_periodic_images_eV": 0.0, "near_atoms_angstrom": {"Si145": [1.12, -1.25, -0.11], "Si222": [-1.47, 0.58, -0.7], "O157": [-1.82, 1.28, 0.69], "O266": [0.02, -2.33, 0.31], "O244": [1.54, -1.12, -1.61], "O261": [-1.01, 1.37, -1.99], "O232": [-2.62, -0.49, -1.08], "O120": [2.36, -1.36, 0.92], "O151": [1.71, 2.4, 0.4], "O118": [-0.79, 0.67, 3.03], "Si214": [-1.47, 1.86, 2.18], "O215": [-0.37, 3.01, 1.91], "Si182": [-0.72, -3.63, -0.36], "Si155": [1.23, 3.11, 1.8], "O187": [-0.9, -3.41, -1.93], "Si286": [2.62, 2.98, -0.79], "Si122": [2.94, -2.75, 1.61]}}, "change of HSE06's formation energy in a cell of twice the area, eV": 0.02, "higher_forms_without_the_electronic_search": {"HSE06": [{"eV_higher": 0.06, "net_spin_moment_mu_B": 1, "new_bonds_angstrom": {"O189–Si222": 1.9}, "broken_bonds_angstrom": {"Hf150–O207": 2.87}}, {"eV_higher": 0.31, "net_spin_moment_mu_B": 1, "new_bonds_angstrom": {"Si145–O159": 1.93}}], "r²SCAN": [{"eV_higher": 0.24, "net_spin_moment_mu_B": 1, "new_bonds_angstrom": {"Si145–O159": 1.98}}]}}, {"charge": "0", "formation_energy_eV": {"HSE06": 5.75, "HISS": 6.21, "r²SCAN": 5.9}, "in_HSE06": {"net_spin_moment_mu_B": 0, "atoms": [{"atom": "Si145", "bonds_angstrom": {"O244": 1.608, "O266": 1.628, "O120": 1.682, "Si222": 2.515}, "bond_angles_degrees": [98.8, 99.3, 100.6, 104.0, 114.3, 139.9], "iao_charge": 1.36, "iao_charge_in_the_clean_stack": 1.82}, {"atom": "Si222", "bonds_angstrom": {"O261": 1.634, "O157": 1.646, "O232": 1.666, "Si145": 2.515}, "bond_angles_degrees": [102.3, 102.8, 108.9, 110.6, 113.9, 116.8], "iao_charge": 1.38, "iao_charge_in_the_clean_stack": 1.81}], "distances_across_the_defect_angstrom": {"Si145–Si222": 2.51}, "new_bonds_angstrom": {"Si145–Si222": 2.51}, "largest_move_of_a_host_atom_angstrom": {"within 5 Å": 0.38, "beyond": 0.14}, "localised_orbitals": [{"eV": -2.47, "spin": "both", "filling": 1.0, "share_on_the_near_atoms": 0.72, "largest_shares": {"Si145": 0.19, "Si222": 0.18, "O266": 0.08, "O244": 0.08}}], "included_correction_for_periodic_images_eV": 0.0, "near_atoms_angstrom": {"Si222": [-1.14, 0.38, -0.63], "Si145": [0.8, -1.15, -0.16], "O157": [-1.7, 1.27, 0.63], "O266": [-0.03, -2.47, 0.31], "O261": [-0.86, 1.25, -1.98], "O244": [1.45, -1.27, -1.63], "O120": [2.12, -1.28, 0.88], "O232": [-2.46, -0.54, -1.06], "O151": [1.75, 2.4, 0.42], "Si214": [-1.44, 1.87, 2.1], "O118": [-0.78, 0.7, 3.03], "O215": [-0.34, 3.05, 1.92], "Si155": [1.25, 3.13, 1.79], "Si182": [-0.74, -3.75, -0.34], "Si286": [2.69, 2.96, -0.77], "Si122": [2.79, -2.63, 1.51], "O187": [-0.95, -3.57, -1.91]}}, "change of HSE06's formation energy in a cell of twice the area, eV": 0.0}], "to_add_to_HSE06's_formation_energies_eV": {"with O from amorphous SiO₂ that is in equilibrium with the element Si": -4.29}, "agreement_of_the_functionals": {"formation_energies_of_one_sign": "3 of 3"}, "run_times": ["r²SCAN relaxation in our DFT code (289 atoms): 183 s on 16 vCPUs (AMD EPYC).", "search of the defect's forms with the learned potential PET-MAD, 2 runs (288 atoms): 360 to 371 s each on 16 vCPUs (AMD EPYC, Intel Xeon).", "r²SCAN single point with a search for lower states in our DFT code (289 atoms): 187 s on 32 vCPUs (AMD EPYC).", "r²SCAN rough single points on the proposed forms in our DFT code, 4 runs (288 atoms): 247 to 290 s each on 16 vCPUs (AMD EPYC 9755).", "r²SCAN relaxation in our DFT code, 18 runs (288 to 289 atoms): 15 to 79 s each on one H100.", "relaxations with a learned potential, and not DFT, 4 runs (288 atoms): 8 to 15 s each on one shared H100.", "r²SCAN single point with a search for lower states in our DFT code, 3 runs (288 atoms): 19 to 21 s each on one H100.", "HSE06 relaxation in our DFT code (289 atoms): 627 s on 32 vCPUs (AMD EPYC).", "HSE06 single point with a search for lower states in our DFT code (289 atoms): 73 s on one H200.", "HSE06 relaxation in our DFT code, 11 runs (288 to 577 atoms): 29 to 206 s each on one H100.", "HSE06 single point with a search for lower states in our DFT code, 4 runs (288 atoms): 76 to 255 s each on one H100.", "HISS single point with a search for lower states in our DFT code, 3 runs (288 atoms): 93 to 96 s each on one H100.", "HISS single point with a search for lower states in our DFT code (289 atoms): 122 s on one H200.", "TASK single point with a search for lower states in our DFT code, 3 runs (288 atoms): 20 to 23 s each on one H100.", "TASK single point with a search for lower states in our DFT code (289 atoms): 224 s on 32 vCPUs (AMD EPYC).", "HSE06 relaxation in our DFT code (578 atoms): 91 s on one H200."]}